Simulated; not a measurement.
{"formula": "Mg2NiIn2", "space_group": "Ibam", "property": "optical response and colour of a metal", "method": {"name": "r²SCAN", "program": "dft", "known_error": "In our tests on 21 metals, its reflectance near 633 nm missed the measured one by 4 percentage points in the median, but by 19 to 28 in copper, TiN and AuAl₂, and in an earlier test by 38 in VN."}, "notes": ["The spectrum is that of independent particles, without local fields or spin–orbit coupling. The free electrons' damping isn't calculated, but taken as 0.1 eV. The transitions between bands are smeared by 0.1 eV, and their lifetimes, which would smooth peaks and dips, are left out.", "A reflectance is a flat surface's at normal incidence, and the colour is that of its mirror reflection in daylight. They and ε are means over polarisations. The film is free-standing and has that mean ε, and the sunlight is AM1.5G. The sphere is far smaller than the wavelength, and a value for a range is a mean over photon energy. The dip is the lowest clear local minimum from 390 to 750 nm, and its place is only rough.", "The lowest plasmon is taken as the first energy at which ε₁ rises through zero with an ε₂ under 2, or under 5 if that zero is sharp. The strongest peak of energy loss can lie far higher. Over 8 eV ε₁ often grazes zero, so the plasmon can be many eV wide, and another zero could have counted. Its energy hasn't been tested against measurement."], "values": {"unscreened_plasma_energy_of_free_electrons_eV": 5.65, "least_unscreened_plasma_energy_over_polarisations_eV": 4.75, "polarisation_of_plasmon_and_onset": "along a", "lowest_plasmon_eV": 11.88, "interband_onset_eV": null, "reflectance_percent": {"450 nm": 66, "550 nm": 61, "633 nm": 65, "650 nm": 66}, "permittivity_at_633_nm": {"ε1": -9.9, "ε2": 18}, "dip_in_reflectance": {"wavelength_nm": 550, "reflectance_percent": 61}, "interband_ε2": {"0.5 eV": 114, "0.75 eV": 64, "1 eV": 39, "1.25 eV": 26, "1.5 eV": 19, "2 eV": 17, "3 eV": 14, "5 eV": 3.1}, "plasmonic_quality_−ε1/ε2_at_633_nm": 0.56, "colour_CIELAB": {"L*": 83, "a*": 3, "b*": -3, "C*": 4}, "sunlight_absorbed_by_an_opaque_piece_percent": 26, "daylight_through_a_10_nm_film_percent": 23, "width_of_hyperbolic_range_eV": 0.0, "absorption_of_a_small_sphere_in_water_um2_per_um3": {"400 to 700 nm": 14, "700 to 1350 nm": 3.2}, "mean_interband_ε2_from_800_to_2500_nm": 46}, "structure": {"cell": {"a": 6.282, "b": 12.008, "c": 5.379}, "sites": [["Mg", "8j", 0.1634, 0.1697, 0], ["Ni", "4a", 0, 0, 0.25], ["In", "8j", 0.1777, 0.4156, 0]], "relaxed_in": "r²SCAN", "starting_structure": "a calculated one from the Alexandria database"}, "ground_state": {"method": "r²SCAN", "program": "dft", "energy_above_hull_meV_per_atom": 53, "magnetic_order": "none"}, "notes_on_the_results": {"notes": ["The free electrons' plasma energy is 5.65 eV (6.5 along a, 4.7 along b and 5.5 along c). The plasmon is given for light polarised along a, where the crystal conducts best. With the transitions between bands, the lowest plasmon lies at 11.88 eV, where that polarisation's ε₁ rises through zero and ε₂, with the free electrons' part, is 0.35.", "For light polarised along a, the ε₂ of the transitions between bands is already over 1 at 0.3 eV, the lowest energy that is looked at, so no onset is given. A clear window, in which it stays under 1 just above the plasmon, is looked for only where the plasmon lies under 5 eV.", "The absorption of a small sphere of it in water has no strong, clear peak between 0.5 and 5 eV, but rises to 140 μm² per μm³ by 5 eV. The sphere's plasmon needs ε₁ near −3.5 and a small ε₂."]}, "run_times": {"this_property": ["r²SCAN single point with independent-particle optics (10 atoms, 320 k-points, 160-point k-mesh for the optics, 135 bands, k·p interpolation between the k-points): 4.4 min on 4 vCPUs (Intel Xeon)."]}}